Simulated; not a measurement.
{"formula": "LaCo2GeP", "space_group": "I4mm", "property": "band gap", "method": {"name": "HSE06, without phonons or spin–orbit coupling", "program": "dft", "known_error": "In our tests HSE06 closed several narrow gaps, of up to 0.3 eV, and an optical one of 0.75 eV. A zero can also be false where the real crystal has a lower symmetry."}, "notes": ["The run keeps the crystal's symmetry, so it could miss a gap that needs orbitals or charges to order.", "The remaining notes are on the crystal's structure and ground state.", "r²SCAN can give a metal moments that are too large, or that the real one lacks, and can choose the wrong order."], "structure": {"cell": {"a": 4.034, "c": 10.037}, "sites": [["La", "2a", 0, 0, 0], ["Co", "4b", 0, 0.5, 0.2392], ["Ge", "2a", 0, 0, 0.3585], ["P", "2a", 0, 0, 0.6433]], "relaxed_in": "r²SCAN", "starting_structure": "a calculated one from the Open Quantum Materials Database"}, "values": {"band_gap_eV": 0.0}, "ground_state": {"method": "r²SCAN", "program": "dft", "energy_above_hull_meV_per_atom": 0, "band_gap_eV": 0.0, "magnetic_order": "ferromagnetic"}, "notes_on_the_results": {"notes": ["Neither spin has a gap at the Fermi level in HSE06."]}, "run_times": {"this_property": ["HSE06 single point with band energies (5 atoms, 243 k-points, bands at 8 k-points, spin-polarised): 4.5 min on 16 vCPUs (AMD EPYC).", "HSE06 single point (5 atoms, 243 k-points, spin-polarised): 94 s on 16 vCPUs (AMD EPYC).", "Together these used 97 vCPU-minutes."]}}